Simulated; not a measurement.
{"formula": "Mg2UNb3N6", "space_group": "C2/m", "property": "relaxed structure and formation energy", "method": {"name": "r²SCAN", "program": "dft", "known_error": "On compounds of Pa to Cm in our tests, with or without rVV10, it missed over 50 measured formation enthalpies by 0.07 to 0.08 eV per atom and 147 volumes by 2.2% on average. Its competing phases and elements may have used any of our builds. Put on one zero, their energies agreed within 0.13 meV per atom in nine of ten, but about one magnetic run in fifty ended in another state."}, "notes": ["A learned potential took the relaxation's first steps, and DFT finished it. No distortion of lower symmetry was looked for, except any that an order of spins or orbitals brings, so the crystal may be unstable against one.", "The values with spin–orbit coupling rest on a further run, with no atom moved and the spins started along c. All the others leave it out. With Pa to Cm we haven't tested the coupling's effect on the formation energy against measurement, and it can differ much between functionals and between programs.", "The hull is built from a list of measured and predicted phases of these elements, in the same method. Most of those were relaxed by a learned potential and then loosely by DFT, which in a few left the potential's cell as it was.", "In our tests the cohesive energies of 22 transition metals missed by 0.4 eV per atom on average, and a compound carries its elements' errors in proportion.", "In our tests the cohesive energies of Th to Cm missed by up to 1 eV per atom.", "The states at the Fermi level are averaged over about 0.1 eV.", "A label such as Nb1 counts that element's sites, in the structure's order.", "The formation energy is relative to hcp Mg, α-U, bcc Nb and N₂ molecules.", "Our list of phases has no other structure of this formula, so none was compared.", "A partly filled 5f shell has several states in r²SCAN, and a calculation can end in one that is up to 0.1 eV per atom above the lowest, with another gap and another ranking of the magnetic orders. In our tests, r²SCAN's volumes for metals with moments on uranium ran from 4% too small to 7% too large. In our tests against measurement, r²SCAN bound U₂N₃ too strongly, by 0.12 to 0.15 eV per atom, though it had UN's formation energy right.", "The moments on uranium are the spins alone, without the orbital moment, which opposes the spin and is usually as large or larger. The real moments on uranium, and their order, may be quite different, and in many such metals they vanish.", "Uranium has no stable isotope, so this crystal is radioactive.", "DFT can miss strong correlation in the 5f bands of uranium, so the real states at the Fermi level may be quite different.", "r²SCAN can give a metal moments that are too large, or that the real one lacks, and can choose the wrong order."], "values": {"formation_energy_eV_per_atom": -1.351, "energy_above_hull_meV_per_atom": 48, "cohesive_energy_eV_per_atom": 6.09, "band_gap_eV": 0.0, "states_at_fermi_level_per_eV_per_atom": 0.1, "unenhanced_sommerfeld_coefficient_mJ_per_K2_per_mol_of_atoms": 0.23, "density_g_per_cm3": 8.05, "volume_Å3_per_atom": 11.16, "magnetic_order": "antiferromagnetic", "kind_of_order_is_decided_in_this_method": true, "net_moment_μB_per_formula_unit": 0.0, "formation_energy_with_spin_orbit_eV_per_atom": -1.361, "band_gap_with_spin_orbit_eV": 0.0, "states_at_fermi_level_with_spin_orbit_per_eV_per_atom": 0.1, "dimensions_of_bonding": 3, "is_polar": false, "nearest_neighbours_Å": {"Nb–N": 2.11, "Mg–N": 2.19, "U–N": 2.27}, "neighbours": {"Mg": "6 N (2 at 2.19, 2 at 2.23 and 2 at 2.26 Å) [MgN₆ octahedron, angles 87 to 94°]", "U": "6 N (4 at 2.27 and 2 at 2.29 Å), 6 Mg (4 at 3.12 and 2 at 3.15 Å) and 6 Nb (2 at 3.20 and 4 at 3.27 Å) [UN₆ octahedron]", "Nb1": "6 N (2 at 2.16 and 4 at 2.25 Å), 6 Nb (2 at 2.99 and 4 at 3.20 Å), 4 Mg at 3.19 Å and 2 U at 3.20 Å [NbN₆ octahedron]", "Nb2": "6 N (2 at 2.11, 2 at 2.26 and 2 at 2.32 Å), 6 Nb at 2.98 to 3.44 Å, 4 Mg (2 at 3.13 and 2 at 3.20 Å) and 2 U at 3.27 Å [NbN₆ octahedron, angles 85 to 97°]", "N1": "3 Nb (1 at 2.16 and 2 at 2.32 Å), 2 Mg at 2.26 Å and 1 U at 2.29 Å", "N2": "3 Nb (1 at 2.11, 1 at 2.25 and 1 at 2.26 Å), 2 Mg at 2.19 and 2.23 Å and 1 U at 2.27 Å"}, "shortest_distances_of_other_pairs_Å": {"Mg–Mg": 3.12}, "lowest_mixture_of_other_formulas": [{"formula": "MgNb2N3", "space_group": "P6_3/mcm", "share_of_atoms": 0.571, "formation_energy_eV_per_atom": -1.381, "structure_is_from": "our own calculations"}, {"formula": "UNbN2", "space_group": "Pnma", "share_of_atoms": 0.238, "formation_energy_eV_per_atom": -1.509, "structure_is_from": "the Materials Project"}, {"formula": "Mg3UN4", "space_group": "I4/mmm", "share_of_atoms": 0.191, "formation_energy_eV_per_atom": -1.314, "structure_is_by_analogy": true}], "energy_above_that_mixture_meV_per_atom": 48}, "structure": {"cell": {"a": 5.392, "b": 9.424, "c": 5.565, "beta": 108.67}, "sites": [["Mg", "4g", 0, 0.3344, 0], ["U", "2a", 0, 0, 0], ["Nb", "2d", 0, 0.5, 0.5], ["Nb", "4h", 0, 0.1824, 0.5], ["N", "4i", 0.2522, 0, 0.7371], ["N", "8j", 0.2443, 0.3303, 0.7522]], "relaxed_in": "r²SCAN", "before_relaxation": {"source": "a calculated one from the Alexandria database", "space_group": "C2/m", "cell": {"a": 5.413, "b": 9.429, "c": 5.599, "beta": 108.75}, "sites": [["Mg", "4g", 0, 0.3343, 0], ["U", "2a", 0, 0, 0], ["Nb", "2d", 0, 0.5, 0.5], ["Nb", "4h", 0, 0.1788, 0.5], ["N", "4i", 0.2517, 0, 0.7455], ["N", "8j", 0.2478, 0.3311, 0.7554]]}}, "notes_on_the_results": {"notes": ["Through its 6 N, Mg shares edges with 3 Mg, 3 U and 6 Nb, and corners with 6 Nb. Through its 6 N, U shares edges with 6 Mg and 6 Nb, and corners with 6 Nb. Through its 6 N, each Nb shares edges with 4 Mg, 2 U and 6 Nb, and corners with 4 Mg and 2 U."]}, "run_times": {"relaxation_and_ground_state": ["The learned potential PET-OMat, first guess at the structure, which DFT may not use (12 atoms): 7 s on 4 vCPUs (AMD EPYC).", "r²SCAN single point, 2 runs (12 atoms): 15 s (80 k-points, spin-polarised) and 16 s (294 k-points, light settings) on 4 vCPUs (Intel Xeon).", "r²SCAN single point, 11 runs (spin-polarised): from 8 s (12 atoms, 294 k-points, light settings) to 2.0 min (24 atoms, 400 k-points) on 16 vCPUs (Intel Xeon), summing to 5.6 min.", "r²SCAN relaxation (12 atoms, 288 k-points, spin-polarised, 7 steps): 2.5 min on 16 vCPUs (Intel Xeon).", "r²SCAN single point with band energies (24 atoms, 400 k-points, bands at 248 k-points, spin-polarised): 2.0 min on 16 vCPUs (Intel Xeon).", "r²SCAN single point with density of states (24 atoms, 75 k-points, 600-point k-mesh for the density of states, spin-polarised): 49 s on 16 vCPUs (Intel Xeon).", "r²SCAN+SOC single point with density of states (24 atoms, 75 k-points, 600-point k-mesh for the density of states): 1.9 min on 16 vCPUs (Intel Xeon).", "Together these used 3.5 vCPU-hours."]}}